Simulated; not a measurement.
{"formula": "Ag2PdO2", "space_group": "Immm", "property": "a U for most anions' p and metals' d shells, and the gap", "method": {"name": "ACBN0, starting from the crystal as relaxed in r²SCAN", "program": "Octopus 16.4; Quantum ESPRESSO 7.5", "run_in": "PBEsol+U by ACBN0", "as_run": ["Octopus calculated a U, less its J, for each shell below, from its own orbitals and occupations by ACBN0, self-consistently in PBEsol, without spin or spin–orbit coupling and with no atom moved."], "by_quantity": ["band gap: PBEsol with ACBN0's U's"], "in_general": "ACBN0 gives most anions' p shells and most metals' filled or filling d shells a U, from their Hartree–Fock energy, self-consistently in PBEsol without spin–orbit coupling. Its orbitals aren't orthogonalised, which can change gaps by 1 eV. A magnet starts from its ground state's order, and its orbitals' states aren't searched. On 67 crystals, four magnetic, our tests missed measured gaps by 0.5 eV on average, and by up to 2.4. Octopus calculates the U's and the bands, and Quantum ESPRESSO checks the gap with the same U's. Our own scripts read the gaps from them."}, "notes": ["Octopus calculated a U, less its J, for each shell below, from its own orbitals and occupations by ACBN0, self-consistently in PBEsol, without spin or spin–orbit coupling and with no atom moved.", "Hubbard U: Ag 4d 6.56, Pd 4d 1.54 and O 2p 1.53 eV. No other shell gets one. A state counts towards a U by its share on that shell, so the U is smaller, often by half, where the shell's band mixes with another.", "The band edges were sought on the k-mesh, and at the ground state's own edges and nearest valleys."], "structure": {"cell": {"a": 3.01, "b": 4.554, "c": 9.938}, "sites": [["Ag", "4i", 0, 0, 0.3576], ["Pd", "2a", 0, 0, 0], ["O", "4j", 0.5, 0, 0.1392]], "relaxed_in": "r²SCAN", "starting_structure": "a measured one from the Crystallography Open Database"}, "values": {"band_gap_by_ACBN0_in_eV": 0.39, "mean_U_of_the_most_electronegative_anion's_p_shell_by_ACBN0_in_eV": 1.5}, "notes_on_the_results": {"notes": ["Band gap: those U's give 0.39 eV (Quantum ESPRESSO, which checks it, gives 0.38 eV). It is indirect, and the least direct one is 1.07 eV. In plain PBEsol, on the same structure, there is no gap."]}, "run_times": {"this_calculation": ["Octopus, PBEsol ACBN0 self-consistent DFT+U ground state with a second run without U (5 atoms, 96 k-points, 32×34×18 real-space grid): 7.5 min on 16 vCPUs (AMD EPYC)."]}}